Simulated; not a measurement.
{"formula": "Rh2CuAl3", "space_group": "P4/mmm", "property": "plasma frequency and Fermi velocity", "method": {"name": "r²SCAN", "program": "The DFT code and BoltzTraP2 26.3.1", "known_error": "In our tests on 28 metals, its plasma frequencies missed the measured ones by 13% in the median and were mostly too high, most of all in the magnets Fe and FeSn, at 1.7 and 2.6 times the measured."}, "notes": ["BoltzTraP2 interpolated the bands from 576 irreducible k-points. The sums over the Fermi surface are at 300 K, without spin–orbit coupling. The plasma frequency is Drude's, unscreened. All electrons are taken to have one mean free path λ, which isn't calculated. Correlations that make electrons heavier are left out."], "structure": {"cell": {"a": 2.958, "c": 8.994}, "sites": [["Rh", "2g", 0, 0, 0.3311], ["Cu", "1a", 0, 0, 0], ["Al", "1d", 0.5, 0.5, 0.5], ["Al", "2h", 0.5, 0.5, 0.1651]], "relaxed_in": "r²SCAN", "starting_structure": "a calculated one from the Alexandria database"}, "values": {"plasma_frequency_eV": 4.89, "rms_fermi_velocity_1e5_m_per_s": 7.54, "resistivity_times_mean_free_path_1e-16_ohm_m2": 16.7, "lowest_plasma_frequency_eV": 4.78, "highest_plasma_frequency_eV": 5.12, "resistivity_times_mean_free_path_along_best_axis_1e-16_ohm_m2": 13.4, "resistivity_times_mean_free_path_along_worst_axis_1e-16_ohm_m2": 19.1}, "ground_state": {"method": "r²SCAN", "program": "dft", "energy_above_hull_meV_per_atom": 32, "magnetic_order": "none"}, "notes_on_the_results": {"notes": ["The plasma frequency is 4.78 eV in the ab plane and 5.12 along c, with a root mean square of 4.89. On their own k-mesh, these sums have 0.21 states per eV and atom at the Fermi level.", "The resistivity times λ is 19.1 × 10⁻¹⁶ Ω m² in the ab plane and 13.4 along c, with a harmonic mean of 16.7."]}, "run_times": {"this_property": ["r²SCAN single point with band energies, 4 runs (6 atoms, 588 k-points): from 8 s (bands at 105 k-points) to 15 s (bands at 320 k-points) on 4 vCPUs (AMD EPYC), summing to 48 s.", "r²SCAN single point with band energies (6 atoms, 588 k-points, bands at 576 k-points): 7 s on 16 vCPUs (AMD EPYC).", "BoltzTraP2, band interpolation and Boltzmann transport, 3 runs (6 atoms, 6 bands): from 11 s (105 irreducible k-points) to 13 s (576 irreducible k-points) on 4 vCPUs (Intel Xeon), summing to 36 s.", "Together these used 7.5 vCPU-minutes."]}}